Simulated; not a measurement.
{"material": "PbTiO₃/LaAl₀.₅Lu₀.₅O₃ on SrTiO₃(001)", "family": "junctions of perovskite oxides", "design": {"substrate": "SrTiO3", "face": "001", "first": "PbTiO3", "second": "LaAl0.5Lu0.5O3"}, "junction": "PbTiO₃/LaAl₀.₅Lu₀.₅O₃ on SrTiO₃(001)", "structure": "perovskite", "substrate": "SrTiO₃", "face": "(001)", "method": {"program": "dft", "version": "0.2.0 for most permittivities and relaxations of superlattices", "settings": "PAW at 520 eV. Each layer is relaxed in r²SCAN as a strained bulk crystal. Its band edges are those of a dielectric-dependent hybrid, which is PBE0 with its share of exact exchange set once to the inverse of the layer's electronic permittivity in r²SCAN. r²SCAN adds the shifts from a finer k-mesh and from spin–orbit coupling. The potentials at the atoms of an r²SCAN superlattice line up the two layers, whose middles are held while the interfaces relax, and the barriers are the mean of its two interfaces'."}, "check_against_measurements": {"summary": "The barrier for holes was compared with five measured junctions (Schafranek et al., 2011; Treske et al., 2015; Baniecki et al., 2017; Kim et al., 2019; Hoffmann et al., 2026), which are too few for a verdict. Two of the five are photoemission values that their authors think 0.3 and 0.4 eV too small, and two more junctions were left out since laboratories disagree. Its mean error was 0.58 eV in a value, more than the measured values' mean size of 0.34 eV, and 0.43 eV in a change between two junctions, which beats predicting no change (0.73 eV) only through one of the five. Two barriers calculated as 1.1 eV were measured as 0.16 and 0.30 eV, and one calculated as −0.54 eV as 0.15 eV. HSE06, which hadn't been chosen beforehand, did better on the same five, with 0.37 eV in a value and 0.16 eV in a change. The barrier for electrons did worse than predicting no change, with a mean error of 1.2 eV on six junctions, whose values were derived from valence offsets and gaps, or from tunnelling fits that their authors call underestimates (Kim et al., 2017 and 2019; Cho et al., 2021). Alloys and the gaps are unchecked.", "properties": {"barrier for holes": {"bar": "missed, with too few cases, an error in a change of 0.43 eV, against a bar of 0.35 and 0.73 for predicting no change, and an error in a value of 0.58 eV, against a bar of 0.17", "least_change_taken_as_resolved": "0.75 eV"}}, "failed": {"barrier for electrons": "an error in a change of 0.83 eV, against a bar of 0.13 and 0.27 for predicting no change"}}, "warnings": "An alloy is one small ordered cell, the interfaces are undoped, and the atoms don't vibrate. Whether a layer could be grown, or would relax its strain, separate or take another structure, is untested. Each bulk layer keeps a centre of inversion, so a ferroelectric is calculated unpolarised. The superlattice's free planes can polarise. In five junctions with a titanate, barring their moves in the plane changed the r²SCAN line-up by up to 0.05 eV. Relaxed in the DFT code's r²SCAN, eleven alloys' lattice constants lay from 0.1% below to 0.8% above the interpolated ones, so an alloy's strains can be out by that much. Two B cations in equal amounts are in rock-salt order, whose gap may be far from a random alloy's. The layers share an AO plane at one interface and a BO₂ plane at the other, and the barriers are the mean of the two. Those planes leave no charge even where the cations' valences differ, so any electron gas is left out.", "definitions": "The barrier for electrons is the second layer's conduction edge less the first's, and that for holes is the first's valence edge less the second's. Of the four methods, the last is the result, and the only one that the check against measurements speaks of. The substrate only sets the lattice in the plane. Strain is positive under tension, against a lattice that in an alloy is interpolated linearly between calculated ones.", "barriers_from_the_first_layer_into_the_second_eV": {"r²SCAN": {"electrons": 2.638, "holes": 0.272}, "HSE06": {"electrons": 2.856, "holes": 0.828}, "dielectric-dependent hybrid": {"electrons": 3.185, "holes": 1.195}, "that hybrid with spin–orbit coupling": {"electrons": 3.23, "holes": 1.018}}, "calculated_alignment": "straddling (type I)", "layers": [{"material": "PbTiO₃", "is_an_ordered_model_of_an_alloy": false, "strains_along_the_cell_vectors_in_the_plane_percent": [-0.72, -0.72], "principal_strains_in_the_plane_percent": [-0.72, -0.72], "strain_along_the_growth_percent": 0.75, "mean_bonds_A": {"Ti–O": 1.966}, "mean_B_O_B_angles_degrees": {"in the plane": 171.3, "across the plane": 179.8}, "electronic_permittivity_r2scan": 7.59, "share_of_exact_exchange": 0.132, "orbitals_of_the_edges_r2scan": {"valence": {"O 2p": 0.729, "Pb 6s": 0.269}, "conduction": {"Ti 3d": 0.999}}, "gap_eV": {"r²SCAN": 1.809, "HSE06": 2.621, "dielectric-dependent hybrid": 2.442, "that hybrid with spin–orbit coupling": 2.41}, "structure_before_relaxing_A": {"symbols": ["O", "O", "O", "O", "O", "O", "O", "O", "O", "O", "O", "O", "Ti", "Ti", "Ti", "Ti", "Pb", "Pb", "Pb", "Pb"], "cell": [[5.524, 0.0, 0.0], [0.0, 5.524, 0.0], [0.0, 0.0, 7.903139]], "positions": [[1.2429, 1.5191, -0.197571], [4.0049, 1.2429, 0.197571], [1.5191, 4.2811, -0.197571], [4.2811, 4.0049, 0.197571], [0.276211, 0.0, 1.975785], [2.485789, 2.762, 1.975785], [1.5191, 1.2429, 4.14914], [4.2811, 1.5191, 3.753999], [1.2429, 4.0049, 4.14914], [4.0049, 4.2811, 3.753999], [-0.276211, 0.0, 5.927354], [3.038211, 2.762, 5.927354], [0.0, 0.0, 0.0], [2.762, 2.762, 0.0], [0.0, 0.0, 3.951569], [2.762, 2.762, 3.951569], [2.762, 0.0, 1.975785], [0.0, 2.762, 1.975785], [2.762, 0.0, 5.927354], [0.0, 2.762, 5.927354]]}, "structure_after_relaxing_A": {"symbols": ["O", "O", "O", "O", "O", "O", "O", "O", "O", "O", "O", "O", "Ti", "Ti", "Ti", "Ti", "Pb", "Pb", "Pb", "Pb"], "cell": [[5.524, 0.0, 0.0], [0.0, 5.524, 0.0], [0.0, -0.000672, 7.927784]], "positions": [[1.275947, 1.485381, 7.925175], [4.037947, 1.275946, 0.002609], [1.486053, 4.247381, 7.925175], [4.248053, 4.037946, 0.002609], [0.004009, -0.000168, 1.981946], [2.757991, 2.761832, 1.981946], [1.486053, 1.27561, 3.966501], [4.248053, 1.485717, 3.961283], [1.275947, 4.03761, 3.966501], [4.037947, 4.247717, 3.961283], [5.519991, -0.000504, 5.945838], [2.766009, 2.761496, 5.945838], [-0.0, -0.0, -0.0], [2.762, 2.762, -0.0], [0.0, -0.000336, 3.963892], [2.762, 2.761664, 3.963892], [2.761705, -0.000168, 1.981946], [0.000295, 2.761832, 1.981946], [2.762295, -0.000504, 5.945838], [-0.000295, 2.761496, 5.945838]]}}, {"material": "LaAl₀.₅Lu₀.₅O₃", "is_an_ordered_model_of_an_alloy": true, "strains_along_the_cell_vectors_in_the_plane_percent": [-2.04, -2.04], "principal_strains_in_the_plane_percent": [-2.04, -2.04], "strain_along_the_growth_percent": 2.4, "mean_bonds_A": {"Al–O": 1.917, "Lu–O": 2.161}, "warning": "The spin–orbit shift of a valence edge with Lu 4f in it is r²SCAN's, and is too large. In LaLuO₃ the DFT code gives 0.21 eV in r²SCAN, and 0.04 eV in the hybrid itself.", "mean_B_O_B_angles_degrees": {"in the plane": 152.2, "across the plane": 154.2}, "electronic_permittivity_r2scan": 4.43, "share_of_exact_exchange": 0.226, "orbitals_of_the_edges_r2scan": {"valence": {"O 2p": 0.746, "Lu 4f": 0.22, "La 5p": 0.008, "La 5d": 0.016, "La 4f": 0.005}, "conduction": {"O 2s": 0.011, "O 2p": 0.025, "Lu 5d": 0.129, "La 5d": 0.22, "La 4f": 0.611}}, "gap_eV": {"r²SCAN": 4.718, "HSE06": 6.305, "dielectric-dependent hybrid": 6.821, "that hybrid with spin–orbit coupling": 6.658}, "structure_before_relaxing_A": {"symbols": ["O", "O", "O", "O", "O", "O", "O", "O", "O", "O", "O", "O", "Al", "Lu", "Lu", "Al", "La", "La", "La", "La"], "cell": [[5.524, 0.0, 0.0], [0.0, 5.524, 0.0], [0.0, 0.0, 8.073192]], "positions": [[1.2429, 1.5191, -0.201849], [4.0049, 1.2429, 0.201849], [1.5191, 4.2811, -0.201849], [4.2811, 4.0049, 0.201849], [0.276174, 0.0, 2.018298], [2.485826, 2.762, 2.018298], [1.2429, 1.5191, 4.238445], [4.0049, 1.2429, 3.834747], [1.5191, 4.2811, 4.238445], [4.2811, 4.0049, 3.834747], [-0.276174, 0.0, 6.054894], [3.038174, 2.762, 6.054894], [0.0, 0.0, 0.0], [2.762, 2.762, 0.0], [0.0, 0.0, 4.036596], [2.762, 2.762, 4.036596], [2.762, 0.0, 2.018298], [0.0, 2.762, 2.018298], [2.762, 0.0, 6.054894], [0.0, 2.762, 6.054894]]}, "structure_after_relaxing_A": {"symbols": ["O", "O", "O", "O", "O", "O", "O", "O", "O", "O", "O", "O", "Al", "Lu", "Lu", "Al", "La", "La", "La", "La"], "cell": [[5.524, 0.0, 0.0], [0.0, 5.524, 0.0], [0.13484, 0.0, 8.165471]], "positions": [[1.190714, 1.517611, 7.796451], [4.039779, 1.083532, 0.376689], [1.619061, 4.440468, 7.788782], [4.468126, 4.006389, 0.369021], [0.489544, 0.091267, 1.927756], [2.339876, 2.853267, 2.15498], [1.3452, 1.678468, 4.459425], [3.885294, 1.244389, 3.713715], [1.773546, 4.279611, 4.451756], [4.313641, 3.845532, 3.706047], [5.169296, -0.091267, 6.237716], [3.318964, 2.670733, 6.010491], [0.0, -0.0, -0.0], [2.762, 2.762, 0.0], [0.06742, 0.0, 4.082736], [2.82942, 2.762, 4.082736], [2.854968, -0.167083, 2.060161], [-0.025548, 2.594917, 2.022574], [2.803872, 0.167083, 6.10531], [0.160389, 2.929083, 6.142897]]}}], "superlattice": {"thicknesses_A": {"LaAl₀.₅Lu₀.₅O₃": 22.5, "PbTiO₃": 25.8}, "atoms_held": [1, 3, 6, 8, 11, 14, 17, 20, 23, 26, 29, 31, 34, 36, 39, 42, 45, 48, 51, 53, 56, 59, 63, 66, 70, 73, 76, 79, 82, 85, 89, 92, 95, 98, 102, 105, 108, 111, 115, 118], "structure_before_relaxing_A": {"symbols": ["O", "O", "O", "O", "O", "O", "O", "O", "O", "O", "O", "O", "O", "O", "O", "O", "O", "O", "O", "O", "O", "O", "O", "O", "O", "O", "O", "O", "O", "O", "O", "O", "O", "Al", "Al", "Al", "Lu", "Lu", "Lu", "Lu", "Lu", "Al", "Al", "Al", "La", "La", "La", "La", "La", "La", "La", "La", "La", "La", "La", "O", "O", "O", "O", "O", "O", "O", "O", "O", "O", "O", "O", "O", "O", "O", "O", "O", "O", "O", "O", "O", "O", "O", "O", "O", "O", "O", "O", "O", "O", "O", "O", "O", "O", "O", "O", "O", "O", "O", "Ti", "Ti", "Ti", "Ti", "Ti", "Ti", "Ti", "Ti", "Ti", "Ti", "Ti", "Ti", "Ti", "Pb", "Pb", "Pb", "Pb", "Pb", "Pb", "Pb", "Pb", "Pb", "Pb", "Pb", "Pb", "Pb"], "cell": [[5.524, 0.0, 0.0], [0.0, 5.524, 0.0], [0.37081, -0.002184, 48.220343]], "positions": [[1.426684, 1.515427, 47.851323], [1.190714, 1.517611, 7.796451], [1.325554, 1.517611, 15.961922], [4.174619, 1.083532, 8.54216], [4.309459, 1.083532, 16.707631], [1.855031, 4.438284, 47.843654], [1.619061, 4.440468, 7.788782], [1.753901, 4.440468, 15.954253], [4.602966, 4.006389, 8.534492], [4.737806, 4.006389, 16.699963], [0.489544, 0.091267, 1.927756], [0.624384, 0.091267, 10.093227], [0.759224, 0.091267, 18.258698], [2.339876, 2.853267, 2.15498], [2.474716, 2.853267, 10.320451], [2.609556, 2.853267, 18.485922], [1.3452, 1.678468, 4.459425], [1.48004, 1.678468, 12.624896], [1.61488, 1.678468, 20.790367], [3.885294, 1.244389, 3.713715], [4.020134, 1.244389, 11.879186], [4.154974, 1.244389, 20.044657], [1.773546, 4.279611, 4.451756], [1.908386, 4.279611, 12.617227], [2.043226, 4.279611, 20.782698], [4.313641, 3.845532, 3.706047], [4.448481, 3.845532, 11.871518], [4.583321, 3.845532, 20.036989], [5.169296, 5.432733, 6.237716], [5.304136, 5.432733, 14.403187], [3.318964, 2.670733, 6.010491], [3.453804, 2.670733, 14.175962], [3.588644, 2.670733, 22.341433], [-0.0, 0.0, -0.0], [0.13484, 0.0, 8.165471], [0.26968, 0.0, 16.330942], [2.89684, 2.762, 8.165471], [3.03168, 2.762, 16.330942], [0.06742, 0.0, 4.082736], [0.20226, 0.0, 12.248207], [0.3371, 0.0, 20.413678], [2.82942, 2.762, 4.082736], [2.96426, 2.762, 12.248207], [3.0991, 2.762, 20.413678], [2.854968, 5.356917, 2.060161], [2.989808, 5.356917, 10.225632], [3.124648, 5.356917, 18.391103], [5.498452, 2.594917, 2.022574], [0.109292, 2.594917, 10.188045], [0.244132, 2.594917, 18.353516], [2.803872, 0.167083, 6.10531], [2.938712, 0.167083, 14.270781], [0.160389, 2.929083, 6.142897], [0.295229, 2.929083, 14.308368], [0.430069, 2.929083, 22.473839], [1.646757, 1.485885, 24.434382], [1.646757, 1.485213, 32.362166], [1.646757, 1.484541, 40.28995], [4.408757, 1.275778, 24.4396], [4.408757, 1.275106, 32.367384], [4.408757, 1.274434, 40.295168], [4.037947, 1.275946, 0.002609], [1.856863, 4.247885, 24.434382], [1.856863, 4.247213, 32.362166], [1.856863, 4.246541, 40.28995], [4.618863, 4.037778, 24.4396], [4.618863, 4.037106, 32.367384], [4.618863, 4.036434, 40.295168], [4.248053, 4.037946, 0.002609], [0.374819, -0.000336, 26.418937], [0.374819, -0.001008, 34.346721], [0.374819, -0.00168, 42.274505], [3.128801, 2.761664, 26.418937], [3.128801, 2.760992, 34.346721], [3.128801, 2.76032, 42.274505], [1.856863, 1.275442, 28.403492], [1.856863, 1.27477, 36.331276], [1.856863, 1.274098, 44.25906], [4.618863, 1.485549, 28.398274], [4.618863, 1.484877, 36.326058], [4.618863, 1.484205, 44.253842], [1.646757, 4.037442, 28.403492], [1.646757, 4.03677, 36.331276], [1.646757, 4.036098, 44.25906], [4.408757, 4.247549, 28.398274], [4.408757, 4.246877, 36.326058], [4.408757, 4.246205, 44.253842], [0.366801, 0.0, 22.455045], [0.366801, -0.000672, 30.382829], [0.366801, -0.001344, 38.310613], [0.366801, -0.002016, 46.238397], [3.136819, 2.761328, 30.382829], [3.136819, 2.760656, 38.310613], [3.136819, 2.759984, 46.238397], [0.37081, -0.000168, 24.436991], [0.37081, -0.00084, 32.364775], [0.37081, -0.001512, 40.292559], [3.13281, 2.761832, 24.436991], [3.13281, 2.76116, 32.364775], [3.13281, 2.760488, 40.292559], [2.762, 2.762, -0.0], [0.37081, -0.000504, 28.400883], [0.37081, -0.001176, 36.328667], [0.37081, -0.001848, 44.256451], [3.13281, 2.761496, 28.400883], [3.13281, 2.760824, 36.328667], [3.13281, 2.760152, 44.256451], [3.132515, -0.000336, 26.418937], [3.132515, -0.001008, 34.346721], [3.132515, -0.00168, 42.274505], [0.371105, 2.761664, 26.418937], [0.371105, 2.760992, 34.346721], [0.371105, 2.76032, 42.274505], [3.133105, 0.0, 22.455045], [3.133105, -0.000672, 30.382829], [3.133105, -0.001344, 38.310613], [3.133105, -0.002016, 46.238397], [0.370515, 2.761328, 30.382829], [0.370515, 2.760656, 38.310613], [0.370515, 2.759984, 46.238397]]}, "structure_after_relaxing_A": {"symbols": ["O", "O", "O", "O", "O", "O", "O", "O", "O", "O", "O", "O", "O", "O", "O", "O", "O", "O", "O", "O", "O", "O", "O", "O", "O", "O", "O", "O", "O", "O", "O", "O", "O", "Al", "Al", "Al", "Lu", "Lu", "Lu", "Lu", "Lu", "Al", "Al", "Al", "La", "La", "La", "La", "La", "La", "La", "La", "La", "La", "La", "O", "O", "O", "O", "O", "O", "O", "O", "O", "O", "O", "O", "O", "O", "O", "O", "O", "O", "O", "O", "O", "O", "O", "O", "O", "O", "O", "O", "O", "O", "O", "O", "O", "O", "O", "O", "O", "O", "O", "Ti", "Ti", "Ti", "Ti", "Ti", "Ti", "Ti", "Ti", "Ti", "Ti", "Ti", "Ti", "Ti", "Pb", "Pb", "Pb", "Pb", "Pb", "Pb", "Pb", "Pb", "Pb", "Pb", "Pb", "Pb", "Pb"], "cell": [[5.524, 0.0, 0.0], [0.0, 5.524, 0.0], [0.37081, -0.002184, 48.220343]], "positions": [[1.786107, 1.361503, 48.212852], [1.190714, 1.517611, 7.796451], [1.317324, 1.522859, 15.958935], [4.174619, 1.083532, 8.54216], [4.296311, 1.07681, 16.698391], [1.791225, 4.14661, 48.194131], [1.619061, 4.440468, 7.788782], [1.75525, 4.448437, 15.962276], [4.602966, 4.006389, 8.534492], [4.737847, 4.003839, 16.7], [0.349719, 0.019622, 1.932125], [0.624384, 0.091267, 10.093227], [0.733455, 0.100618, 18.248228], [2.475673, 2.816662, 2.049716], [2.474716, 2.853267, 10.320451], [2.628871, 2.825923, 18.457801], [1.308251, 1.734721, 4.376622], [1.48004, 1.678468, 12.624896], [1.53176, 1.730061, 20.722972], [3.830106, 1.206296, 3.731506], [4.020134, 1.244389, 11.879186], [4.115293, 1.248849, 20.080025], [1.809414, 4.317125, 4.34543], [1.908386, 4.279611, 12.617227], [2.005312, 4.26119, 20.640589], [4.366348, 3.800257, 3.725666], [4.448481, 3.845532, 11.871518], [4.575998, 3.811299, 20.096629], [5.173866, 5.433142, 6.227238], [5.304136, 5.432733, 14.403187], [3.291503, 2.678363, 5.997547], [3.453804, 2.670733, 14.175962], [3.438591, 2.741357, 22.455459], [0.045038, -0.043011, 0.056824], [0.13484, 0.0, 8.165471], [0.260051, 0.003577, 16.325996], [2.89684, 2.762, 8.165471], [3.03252, 2.761712, 16.319935], [0.043994, 0.023501, 4.064737], [0.20226, 0.0, 12.248207], [0.319506, -0.006709, 20.392152], [2.854968, 2.768078, 4.061687], [2.96426, 2.762, 12.248207], [3.043879, 2.758703, 20.361326], [2.812579, 5.42194, 1.974976], [2.989808, 5.356917, 10.225632], [3.100015, 5.360021, 18.386571], [5.534517, 2.709406, 1.956579], [0.109292, 2.594917, 10.188045], [0.241882, 2.602619, 18.36474], [2.796274, 0.167333, 6.074839], [2.938712, 0.167083, 14.270781], [0.156134, 2.936035, 6.12019], [0.295229, 2.929083, 14.308368], [0.389131, 2.886921, 22.458524], [1.661748, 1.434811, 24.220014], [1.646757, 1.485213, 32.362166], [1.678982, 1.515786, 40.285228], [4.46387, 1.312861, 24.547526], [4.408757, 1.275106, 32.367384], [4.470493, 1.372148, 40.345596], [4.195752, 1.367071, 0.308333], [1.76865, 4.117983, 24.253721], [1.856863, 4.247213, 32.362166], [1.868352, 4.282244, 40.296118], [4.598472, 4.023609, 24.565713], [4.618863, 4.037106, 32.367384], [4.592725, 4.120364, 40.332167], [4.206835, 4.147441, 0.320164], [0.509638, -0.077802, 26.419496], [0.374819, -0.001008, 34.346721], [0.471271, 0.078068, 42.314637], [2.994544, 2.669002, 26.420332], [3.128801, 2.760992, 34.346721], [3.100658, 2.834929, 42.331021], [1.81113, 1.272523, 28.458932], [1.856863, 1.27477, 36.331276], [1.789588, 1.414239, 44.39795], [4.527692, 1.338554, 28.341158], [4.618863, 1.484877, 36.326058], [4.598676, 1.471533, 44.270683], [1.692207, 4.038978, 28.459681], [1.646757, 4.03677, 36.331276], [1.784974, 4.188515, 44.401577], [4.49705, 4.109956, 28.341648], [4.408757, 4.246877, 36.326058], [4.501862, 4.219262, 44.276854], [0.115677, -0.10076, 22.547873], [0.325005, -0.058324, 30.385569], [0.366801, -0.001344, 38.310613], [0.278964, 0.054112, 46.350469], [3.177843, 2.697157, 30.386598], [3.136819, 2.760656, 38.310613], [3.318304, 2.808794, 46.326181], [0.341639, 0.107385, 24.448433], [0.37081, -0.00084, 32.364775], [0.368114, -0.090515, 40.338012], [3.168281, 2.866533, 24.36361], [3.13281, 2.76116, 32.364775], [3.117458, 2.676946, 40.299199], [2.732906, 2.705994, 0.055331], [0.389284, 0.09579, 28.408142], [0.37081, -0.001176, 36.328667], [0.351113, -0.112725, 44.395677], [3.124811, 2.863999, 28.37852], [3.13281, 2.760824, 36.328667], [3.138488, 2.648272, 44.299768], [3.139213, 0.209912, 26.444784], [3.132515, -0.001008, 34.346721], [3.067514, -0.208329, 42.31979], [0.394026, 2.949402, 26.440812], [0.371105, 2.760992, 34.346721], [0.336508, 2.538779, 42.312722], [3.059345, 0.122287, 22.338309], [3.152362, 0.136921, 30.391509], [3.133105, -0.001344, 38.310613], [3.094819, -0.195394, 46.315376], [0.360049, 2.890933, 30.396113], [0.370515, 2.760656, 38.310613], [0.335206, 2.574857, 46.302795]]}}, "run_times": ["r²SCAN relaxation of a strained layer in the DFT code, 4 runs (20 atoms): 40 to 89 s each on 16 vCPUs (AMD EPYC).", "r²SCAN bands and permittivity of a strained layer in the DFT code, 2 runs (20 atoms): 107 to 157 s each on 16 vCPUs (AMD EPYC, Intel Xeon).", "r²SCAN, HSE06, dielectric-dependent hybrid and spin–orbit levels of a strained layer in the DFT code, 2 runs (20 atoms): 142 to 265 s each on 16 vCPUs (AMD EPYC, Intel Xeon).", "r²SCAN relaxation of the superlattice (120 atoms): 376 s on 16 vCPUs (AMD EPYC)."]}